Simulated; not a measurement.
{"formula": "Sr2MgSi2O7", "space_group": "P-42_1m", "property": "relaxed structure and ground state", "method": {"name": "HSEsol", "program": "dft", "in_general": "The crystal is relaxed with density functional theory in a plane-wave PAW code, using HSEsol, a hybrid of PBEsol with a quarter of exact exchange at short range, with spin. DFT starts from a learned potential's guess (PET-MAD or PET-OMat) where that lies near the starting structure, and from the starting structure too where the guess goes far. A few collinear magnetic orders are tried wherever a moment survives, and the relaxation keeps the starting symmetry unless such an order lowers it. All this is at 0 K, for perfectly ordered crystals, without zero-point energy, spin–orbit coupling, a Hubbard U or long-range dispersion forces. Here r²SCAN relaxes each crystal first and searches its magnetic orders. HSEsol then relaxes it again on a coarser k-mesh, and its energy is corrected to the usual mesh by the change that r²SCAN shows between the two. In HSE06, where we tested it, that leaves an error of about 2 meV per atom in an insulator, and up to 20 in a metal. Where both functionals give a crystal no moments and a gap of over 0.15 eV, and r²SCAN shows that the coarser mesh displaces its structure, that is corrected in the same way.", "caveats": ["HSEsol keeps HSE06's screening length, which HSE06's authors chose partly by its agreement with 13 solids' measured band gaps, and this crystal may have been among them."]}, "values": {"volume_Å3_per_atom": 13.51, "density_g_per_cm3": 3.77, "formation_energy_eV_per_atom": -3.176, "band_gap_eV": 6.3, "least_direct_gap_eV": 6.6, "magnetic_order": "none"}, "structure": {"cell": {"a": 7.96, "c": 5.119}, "sites": [["Sr", "4e", 0.1654, 0.6654, 0.4921], ["Mg", "2a", 0, 0, 0], ["Si", "4e", 0.3611, 0.8611, 0.0567], ["O", "2c", 0, 0.5, 0.8352], ["O", "4e", 0.3601, 0.8601, 0.7447], ["O", "8f", 0.0795, 0.1895, 0.8004]], "relaxed_in": "HSEsol", "starting_structure": "a measured one from the Crystallography Open Database", "before_relaxation": {"space_group": "P-42_1m", "cell": {"a": 8.011, "c": 5.164}, "sites": [["Sr", "4e", 0.1659, 0.6659, 0.4926], ["Mg", "2a", 0, 0, 0], ["Si", "4e", 0.3647, 0.8647, 0.0542], ["O", "2c", 0, 0.5, 0.842], ["O", "4e", 0.3616, 0.8616, 0.7494], ["O", "8f", 0.0788, 0.1947, 0.8111]]}}, "measured": ["Measured at 293 K: a = 8.011 Å and c = 5.164 Å (Endo et al., Inorganic Chemistry, 2010; COD 4317123). The relaxed volume is 2.1% smaller. In the measured cell, the relaxed fractional coordinates put every atom within 0.07 Å of its measured place."], "notes_on_the_results": {"notes": ["Relaxed Sr₂MgSi₂O₇: space group P-42_1m, 24 atoms in the primitive cell, 13.51 Å³ per atom, 3.77 g/cm³", "Neighbours: Sr has 8 O at 2.53 to 2.76 Å. Mg has 4 O at 1.93 Å [MgO₄ tetrahedron, angles 106 to 116°]. Si has 4 O (1 at 1.60, 2 at 1.62 and 1 at 1.66 Å) [SiO₄ tetrahedron, angles 103 to 117°]. O1 has 2 Si at 1.66 Å (141° apart) and 2 Sr at 2.56 Å. O2 has 1 Si at 1.60 Å and 3 Sr (1 at 2.54 and 2 at 2.72 Å). O3 has 1 Si at 1.62 Å, 1 Mg at 1.93 Å and 2 Sr at 2.53 and 2.76 Å. The shortest Mg–Si distance is 3.09 Å, Si–Si 3.13 Å, Sr–Si 3.13 Å, Sr–Sr 3.72 Å and Sr–Mg 3.90 Å.", "Formation energy: −3.176 eV per atom, from fcc Sr (space group Fm-3m, ferromagnetic in the lowest state that our search found in HSEsol, unlike the real metal), hcp Mg (space group P6_3/mmc), Si (space group Fd-3m) and O₂ molecules.", "Magnetism: no moments.", "r²SCAN had relaxed the crystal to 13.81 Å³ per atom.", "Band gap (HSEsol): 6.30 eV, indirect, from Z to Γ. The least direct gap is 6.60 eV, at Γ. On this structure r²SCAN's gap is 5.37 eV, and its least direct gap is 5.66 eV."]}, "run_times": {"this_calculation": ["r²SCAN single point, 4 runs (24 atoms): from 5 s (8 k-points) to 31 s (175 k-points) on 4 vCPUs (AMD EPYC), summing to 74 s.", "r²SCAN relaxation (24 atoms, 24 k-points, 4 steps): 18 s on 4 vCPUs (AMD EPYC).", "HSEsol relaxation (24 atoms, 8 k-points, 5 steps): 2.8 min on 16 vCPUs (Intel Xeon).", "r²SCAN single point with band energies (24 atoms, 24 k-points, bands at 38 k-points): 14 s on 16 vCPUs (AMD EPYC).", "r²SCAN single point with band energies (24 atoms, 24 k-points, bands at 13 k-points): 12 s on 4 vCPUs (AMD EPYC).", "HSEsol single point (24 atoms, 16 k-points): 56 s on 16 vCPUs (Intel Xeon).", "Together these used 70 vCPU-minutes."]}}